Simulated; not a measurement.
{"step": "MoO2Cl2* + SiH3* → MoO2Cl* + SiH3Cl*", "face": "tetragonal MoSi₂(112)", "about": "Part of a network of reactions for the thermal atomic layer deposition of MoSi2 on itself. The slab was cut from the crystal at rev-vdW-DF2's lattice (a = 3.215, c = 7.867 Å), and is 8.3 Å thick, with its lowest 57% of atoms held and Si outermost. In rev-vdW-DF2 it had the lowest surface energy of 19 endings of 9 low-index faces that aren't polar, each in its smallest cell, at chemical potentials midway between those of the film's equilibria with its two neighbouring solids. In rev-vdW-DF2's tests of this slab with Cl, CO and an adatom, a finer k-mesh than the energies' moved an energy of adsorption by up to 0.02 eV (1.8%), a wider cell (where the site was the same) by 0.03 eV (2.3%), and more held layers by 0.09 eV (7.4%), where the percentages are of those energies' mean size. Its outer atoms shift off their symmetric places, in patterns that lie within 0.02 eV a cell of one another. The film is taken to be this form of the crystal, though it may grow in another, or be amorphous.", "method": "Plane-wave PAW DFT in our DFT code. rev-vdW-DF2 made the structures and vibrations, from starts that learned potentials proposed, and r²SCAN+rVV10, optB88-vdW and RPBE are single points on those structures. optB88-vdW is close kin to rev-vdW-DF2, so their agreement shows little, and RPBE has no dispersion, so it binds large fragments too weakly. A star marks what is adsorbed. Each fragment is alone in its cell on a clean face, where a film that grows is crowded and rough. Energies are electronic, with no zero-point energy unless they say so. The slab is Mo24Si60, with its lowest 48 atoms held, in a cell of 1.24 nm² by 25 Å, with a dipole correction. Its k-mesh is 2×2 shifted for structures and 3×3 for energies, which are extrapolated from a Gaussian smearing of 0.2 eV. Each energy had a search for lower electronic states. rev-vdW-DF2's also tested for a magnet, and the other methods have spin only where it found one. Wavenumbers are with the slab held still, so by the reduced mass the stretch of a bond to one of its atoms is too low, by up to about half where that atom is much the lighter. Reactants and products are each at their lowest found, and apart, from runs that aren't among those timed here. For a metal complex that any cycle doses, a whole silane, H2, O2, O3 and N2O, that is only among the forms in which it lands from the gas. Atoms count as bonded within 1.22 times the sum of their covalent radii plus 0.1 Å, and hollows of different stacking aren't told apart.", "search": "The learned potential PET-MAD began 36 scans and 80 guesses with the bonds half made, and refined the lowest. Another learned potential climbed from 32 copies of the lowest tops. DFT tried 1 of the lowest paths, and a lower one may exist. Moves between sites and conformers are taken to be faster than the step. One calculator jumped between all these structures, which is the likely cause of any warning on its trajectory's energy.", "known_errors": ["Against 15 barriers of small molecules on Ru, Rh, Ir and NiAl, derived from measurements (three are those of functionals that match molecular beams, one of them RPBE), the mean absolute error was 0.41 eV (46% of the mean size) in rev-vdW-DF2, 0.50 (55%) in r²SCAN+rVV10, 0.35 (39%) in optB88-vdW and 0.16 (18%) in RPBE. On average rev-vdW-DF2 put the 7 from the gas 0.56 eV (77%) too low, the 5 splittings on the surface 0.29 eV (31%) too low and the 3 recombinations 0.28 eV (22%) too high. In rev-vdW-DF2, 29 differences between them of over 0.2 eV (0.87 on average) were 58% off, and 86% had the right sign. So rev-vdW-DF2 missed our pass mark (0.2 eV and 25%, with differences under 50% off and 85% right in sign). RPBE met it. Trends between faces are barely tested. No measured case had a halogen, a precursor or a large ligand, or was on Mo or a silicide.", "In all 26 whole reactions that were checked against tabulated enthalpies (of metal halides, carbonyls and RuO₄), all four methods put the way from the gaseous precursor to the film too far uphill, by a mean 1.6 to 1.9 eV a molecule (47% to 57% of the mean size). Their spread doesn't show this error, and how it's shared among the steps is unknown.", "A random 162 steps were searched again on PET-MAD alone, about three times as hard and from another seed. In rev-vdW-DF2 its top was over 0.1 eV lower (about 14% of a typical barrier) in 24, and that much higher in 11. Only 10 of the lower ones were converged saddles that lead to the products, and those were at most 0.5 eV lower.", "As a test of the program alone, VASP made r²SCAN+rVV10 single points on the same structures for 1099 steps of smaller fragments without spin. Its barriers differed from our DFT code's by a mean 0.004 eV (0.6% of their mean size), and by at most 0.03."], "outcome": "On the lowest proposed path DFT couldn't converge this step's saddle, so the barrier is only an estimate, which may be too high or too low. The top is no stationary point: DFT relaxed it with its reacting coordinates held where PET-MAD's path was highest, and with springs on any other bond within the adsorbate that was about to part. ", "reaction_energy_eV": {"rev-vdW-DF2": 0.13, "r²SCAN+rVV10": 0.03, "optB88-vdW": 0.19, "RPBE": -0.13, "range": "0.32 eV, 267% of their mean size (0.16 eV without RPBE)", "signs": "differ, but only by RPBE's"}, "in_rev-vdW-DF2": {"apart": {"MoO2Cl2*": "Mo to 1 Mo and 3 Si; O to 1 Si (×2)", "SiH3*": "Si to 1 Si", "MoO2Cl*": "Mo to 2 Mo and 5 Si; O to 1 Si (×2)", "SiH3Cl*": "no bond to the slab"}, "at_the_top": {"bonds_to_the_slab_Å": {"Mo1–Si(s)": [2.52], "Cl3–Si(s)": [2.28], "Si6–Si(s)": [2.82]}, "own_bonds_Å": {"Mo1–Cl2": 2.56, "Mo1–Cl3": 2.73, "Mo1–O4": 1.7, "Mo1–O5": 1.71, "Cl2–Si6": 2.29, "Si6–H7": 1.49, "Si6–H8": 1.49, "Si6–H9": 1.48}, "bader_charge_e": -0.46, "bader_charges_e": {"Mo1": 1.89, "Cl2": -0.66, "Cl3": -0.69, "O4": -0.75, "O5": -0.79, "Si6": 2.42, "H7": -0.63, "H8": -0.63, "H9": -0.61}, "work_function_eV": {"clean": 4.58, "with_it": 5.16}, "largest_move_of_a_slab_atom_Å": 0.43, "wavenumbers_cm-1": "157i 29 48 64 90 105 107 112 131 146 169 192 201 226 253 284 328 586 695 731 762 899 921 945 2108 2180 2191", "structure_Å": "Mo1 0.00 0.00 2.26; Cl2 1.37 1.99 3.12; Cl3 2.55 -0.94 2.04; O4 -0.15 -1.21 3.46; O5 -1.45 0.91 2.19; Si6 0.43 3.97 2.44; H7 1.65 4.30 1.65; H8 0.34 4.76 3.70; H9 -0.83 3.27 2.10; Si(s) -0.52 -1.21 0.11; Si(s) 3.07 -0.47 -0.13; Si(s) -0.57 5.27 0.15"}}, "notes": ["SiH3Cl* is taken as it lands from the gas, with no full bond from its Si to the slab. A form with one may be much lower, and may be the one in which it lands on another face."], "doubts": ["Some of these results are doubtful; see the notes after them."], "notes_on_the_results": {"doubts": ["MoO2Cl* moves distant atoms of the slab by up to 0.41 Å, so its energy may include a change of the face itself."]}, "run_times": ["a search for a fragment's poses with the learned potential PET-MAD (89 atoms): 1,492 s on 16 vCPUs (AMD EPYC).", "a search for a step's saddles with the learned potential PET-MAD (93 atoms): 4,550 s on 16 vCPUs (AMD EPYC).", "rev-vdW-DF2 search for a saddle and its ends in our DFT code, with the learned potential PET-MAD choosing the steps, 2 runs (93 atoms): 953 to 1,604 s each on 16 vCPUs (AMD EPYC).", "rev-vdW-DF2 relaxation of a slab in our DFT code (84 atoms): 23 s on 16 vCPUs (AMD EPYC).", "rev-vdW-DF2 single point on a slab in our DFT code, with a search for lower electronic states, 3 runs (84 to 93 atoms): 16 to 278 s each on 16 vCPUs (AMD EPYC).", "r²SCAN+rVV10 single point on a slab in our DFT code, with a search for lower electronic states, 2 runs (84 to 93 atoms): 92 to 131 s each on 16 vCPUs (AMD EPYC).", "optB88-vdW single point on a slab in our DFT code, with a search for lower electronic states, 2 runs (84 to 93 atoms): 29 to 55 s each on 16 vCPUs (AMD EPYC).", "RPBE single point on a slab in our DFT code, with a search for lower electronic states, 2 runs (84 to 93 atoms): 41 to 48 s each on 16 vCPUs (AMD EPYC).", "searches for saddles and their ends with a learned potential, and not DFT (93 atoms): 37 s on one shared H100.", "rev-vdW-DF2 force constants of an adsorbate by finite differences in our DFT code, 2 runs (93 atoms): 501 to 506 s each on 16 vCPUs (AMD EPYC)."]}